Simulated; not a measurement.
{"material": "amorphous Si₀.₇Zn₀.₃O₁.₇ on 3C-SiC", "family": "amorphous insulators on silicon, germanium and other cubic channels", "design": {"channel": "3C-SiC", "host": "Si", "guest": "Zn", "share": 0.3, "nitrogen": 0}, "what": "one cell of amorphous Si₀.₇Zn₀.₃O₁.₇", "formula": "Zn13O75Si31", "method": "Quenched from the melt with the learned potential PET-MAD, which also gave the vibrations, and relaxed with its cell in r²SCAN (our DFT code). The gap with vibrations is from one snapshot, so its difference from the gap at rest is noisy. A gap is at Γ. It passes over one filled level for every 20 anions, and up to as many empty ones that are spread over fewer than ten atoms. The optical permittivity is from r²SCAN in VASP.", "check_against_measurements": {"summary": "This method failed its check, against internal photoemission from one group on 12 channels and photoemission from seven groups on silicon. Between channels, a change in the insulator's conduction edge over the channel's valence edge was 0.68 eV off (root mean square), where 0.5 was allowed and predicting no change gives 0.70. A change of insulator was 0.69 eV off for electrons, against 0.64, and 0.87 for holes, against 0.92. Without silica, both were about twice as far off as predicting no change. Against internal photoemission, the conduction edges of insulators other than silica lay 0.5 eV too low on silicon, on average, and 0.5 eV too high on germanium. Barriers for holes were 0.7 eV too high on average, and Al₂O₃'s and HfO₂'s on silicon 0.9 to 2.3 eV too high. Nine of the alloy channels weren't compared, SiGe among them. The channel's gap, which the barrier for electrons subtracts, is unchecked, as are the density, the permittivity and the bonds.", "properties": {}}, "caveats": ["By our own rule, a cell is partly crystallised if its cations' strongest Bragg peak is over half a perfect crystal's. Glassy ones have 0.15 to 0.4 of it, and some lie between.", "The hybrid's gaps of these glasses can miss those of real films by about 2 eV either way. Silica's is 9.9 eV against a measured 8.9 (Afanas'ev and Stesmans, 2000)."], "quench_ps": 13.8, "partly_crystallised": false, "density_g_cm3": 2.785, "optical_permittivity_zz": 2.324, "gap_ev": {"r2scan": 3.49, "hse06": 4.746, "dielectric_dependent_pbe0": 7.371, "dielectric_dependent_pbe0_with_vibrations": 6.855}, "cations": {"Si": {"anions_around": 4.0, "median_bond_angstrom": 1.621}, "Zn": {"anions_around": 3.692, "median_bond_angstrom": 1.955}}, "largest_force_left_ev_angstrom": 0.047, "structure_from_learned_potential": {"lattice_angstrom": [[12.092, 0.0, 0.0], [0.0, 12.092, 0.0], [0.0, 0.0, 12.092]], "sites_fractional": [["O", 0.7243, 0.311, 0.0312], ["O", 0.5247, 0.1085, 0.5439], ["O", 0.4782, 0.6766, 0.6572], ["O", 0.9428, 0.9699, 0.4067], ["O", 0.9344, 0.7382, 0.4377], ["O", 0.7948, 0.5176, 0.4313], ["O", 0.0475, 0.4765, 0.4591], ["Zn", 0.0856, 0.0445, 0.8134], ["O", 0.6134, 0.9192, 0.0944], ["O", 0.7403, 0.825, 0.4091], ["O", 0.7456, 0.0641, 0.4902], ["O", 0.7702, 0.6833, 0.5746], ["O", 0.1196, 0.3706, 0.1916], ["O", 0.1224, 0.9129, 0.8909], ["Si", 0.2263, 0.2904, 0.6439], ["O", 0.5294, 0.5382, 0.0019], ["Si", 0.0509, 0.5836, 0.7904], ["Si", 0.0232, 0.8265, 0.8706], ["O", 0.072, 0.7131, 0.8193], ["Zn", 0.0332, 0.4839, 0.1477], ["O", 0.8368, 0.128, 0.3062], ["Zn", 0.9786, 0.8464, 0.3238], ["Zn", 0.232, 0.6226, 0.9772], ["Si", 0.5158, 0.7565, 0.7614], ["Zn", 0.3797, 0.0237, 0.0871], ["O", 0.6941, 0.1143, 0.1443], ["Si", 0.9105, 0.9124, 0.0726], ["O", 0.1853, 0.3477, 0.9829], ["O", 0.4631, 0.1472, 0.0801], ["Si", 0.6096, 0.8385, 0.3839], ["Si", 0.8465, 0.268, 0.9913], ["Si", 0.3887, 0.8081, 0.9665], ["O", 0.4725, 0.1425, 0.7572], ["O", 0.8057, 0.9738, 0.0204], ["Zn", 0.5024, 0.9976, 0.8263], ["O", 0.2626, 0.7727, 0.9991], ["Si", 0.5811, 0.7957, 0.1297], ["O", 0.1498, 0.1736, 0.1107], ["O", 0.6274, 0.7096, 0.817], ["O", 0.1506, 0.604, 0.1095], ["Zn", 0.6239, 0.3712, 0.6692], ["O", 0.8982, 0.2318, 0.6979], ["Si", 0.6526, 0.5753, 0.0385], ["O", 0.1098, 0.2205, 0.6381], ["O", 0.6224, 0.0685, 0.934], ["Si", 0.7258, 0.5603, 0.533], ["O", 0.928, 0.5612, 0.8371], ["O", 0.93, 0.2115, 0.0805], ["O", 0.851, 0.8798, 0.5944], ["Si", 0.4477, 0.2755, 0.0886], ["Si", 0.4774, 0.4536, 0.9103], ["O", 0.4992, 0.314, 0.6092], ["Si", 0.1308, 0.5084, 0.5525], ["Si", 0.8671, 0.0741, 0.4251], ["O", 0.1125, 0.8002, 0.2208], ["O", 0.2696, 0.8098, 0.4272], ["O", 0.7281, 0.4884, 0.65], ["O", 0.3925, 0.6258, 0.4552], ["Si", 0.2708, 0.6767, 0.4341], ["O", 0.8303, 0.1765, 0.8976], ["O", 0.003, 0.6156, 0.2551], ["Si", 0.6808, 0.0242, 0.0451], ["Si", 0.4581, 0.1919, 0.6307], ["O", 0.3428, 0.4841, 0.9068], ["O", 0.9982, 0.0398, 0.6727], ["O", 0.0131, 0.0027, 0.0866], ["O", 0.5217, 0.8831, 0.7281], ["Si", 0.6153, 0.0784, 0.4506], ["Si", 0.8718, 0.5102, 0.9458], ["O", 0.9022, 0.3807, 0.9437], ["O", 0.6898, 0.4978, 0.1419], ["O", 0.5396, 0.7794, 0.478], ["O", 0.2152, 0.4041, 0.576], ["O", 0.3274, 0.3105, 0.135], ["Zn", 0.1666, 0.8851, 0.07], ["O", 0.8826, 0.84, 0.1824], ["Si", 0.6731, 0.3652, 0.1452], ["O", 0.0583, 0.1482, 0.9176], ["Zn", 0.9383, 0.572, 0.4099], ["O", 0.9417, 0.1623, 0.4974], ["O", 0.2225, 0.631, 0.3149], ["Zn", 0.8967, 0.688, 0.1487], ["O", 0.5942, 0.5696, 0.5035], ["O", 0.1958, 0.6244, 0.5319], ["O", 0.2405, 0.3323, 0.7735], ["Zn", 0.5709, 0.2093, 0.8683], ["O", 0.4738, 0.3233, 0.9582], ["Si", 0.8846, 0.9573, 0.6938], ["O", 0.321, 0.2018, 0.6117], ["O", 0.7408, 0.5446, 0.9379], ["Si", 0.195, 0.3019, 0.1106], ["O", 0.4623, 0.7696, 0.0749], ["Si", 0.7219, 0.1761, 0.2609], ["O", 0.58, 0.7871, 0.2623], ["O", 0.6225, 0.1688, 0.3503], ["O", 0.5504, 0.4557, 0.8027], ["O", 0.577, 0.9673, 0.3856], ["O", 0.7417, 0.3078, 0.2418], ["O", 0.9167, 0.558, 0.0623], ["O", 0.4007, 0.9405, 0.9494], ["Si", 0.7972, 0.176, 0.7679], ["Si", 0.0377, 0.1345, 0.0466], ["Si", 0.129, 0.6647, 0.2271], ["Si", 0.8265, 0.7823, 0.5038], ["O", 0.7915, 0.045, 0.7316], ["Si", 0.9884, 0.1713, 0.6199], ["O", 0.543, 0.3383, 0.158], ["O", 0.4172, 0.7375, 0.8574], ["Zn", 0.669, 0.5739, 0.7687], ["O", 0.686, 0.2464, 0.759], ["O", 0.9621, 0.8118, 0.9922], ["O", 0.2697, 0.9567, 0.1682], ["Zn", 0.2612, 0.8799, 0.2969], ["Si", 0.2298, 0.4115, 0.8771], ["O", 0.0647, 0.5376, 0.6699], ["O", 0.9289, 0.8805, 0.7934], ["Si", 0.4998, 0.6613, 0.5257], ["O", 0.148, 0.5228, 0.8673], ["O", 0.6676, 0.7014, 0.0808]]}, "structure_after_r2scan": {"lattice_angstrom": [[11.82, 0.255, 0.281], [0.255, 12.237, -0.234], [0.281, -0.234, 12.058]], "sites_fractional": [["O", 0.7261, 0.3048, 0.0344], ["O", 0.5426, 0.1108, 0.5625], ["O", 0.4679, 0.6856, 0.6604], ["O", 0.9639, 0.9736, 0.3934], ["O", 0.9421, 0.7327, 0.4403], ["O", 0.802, 0.5145, 0.4293], ["O", 0.0573, 0.467, 0.4467], ["Zn", 0.1046, 0.0407, 0.7813], ["O", 0.6256, 0.9139, 0.0919], ["O", 0.7417, 0.8072, 0.4052], ["O", 0.7641, 0.0704, 0.4882], ["O", 0.7717, 0.6801, 0.5786], ["O", 0.0918, 0.3632, 0.1864], ["O", 0.1402, 0.8979, 0.8142], ["Si", 0.2266, 0.2827, 0.6443], ["O", 0.5163, 0.5419, 0.0166], ["Si", 0.0433, 0.5763, 0.7811], ["Si", 0.0314, 0.8293, 0.8344], ["O", 0.0593, 0.7052, 0.7866], ["Zn", 0.0313, 0.4885, 0.1367], ["O", 0.8456, 0.1263, 0.2965], ["Zn", 0.9801, 0.837, 0.3273], ["Zn", 0.2353, 0.6345, 0.9721], ["Si", 0.5093, 0.7619, 0.7657], ["Zn", 0.3609, 0.041, 0.1069], ["O", 0.6889, 0.1117, 0.1491], ["Si", 0.9265, 0.914, 0.0576], ["O", 0.1792, 0.3518, 0.981], ["O", 0.4487, 0.1559, 0.0758], ["Si", 0.6093, 0.8392, 0.3887], ["Si", 0.8537, 0.2659, 0.9864], ["Si", 0.3789, 0.8208, 0.9772], ["O", 0.468, 0.1428, 0.7747], ["O", 0.8187, 0.9806, 0.0161], ["Zn", 0.4961, 0.0005, 0.8426], ["O", 0.2489, 0.7868, 0.0088], ["Si", 0.5771, 0.8013, 0.1327], ["O", 0.1629, 0.1721, 0.0969], ["O", 0.6256, 0.7153, 0.8132], ["O", 0.1655, 0.5959, 0.1092], ["Zn", 0.6188, 0.375, 0.6765], ["O", 0.8874, 0.234, 0.6815], ["Si", 0.6432, 0.5702, 0.0504], ["O", 0.1098, 0.2131, 0.6434], ["O", 0.6242, 0.0655, 0.9396], ["Si", 0.728, 0.5589, 0.5344], ["O", 0.9174, 0.5562, 0.8321], ["O", 0.9385, 0.2054, 0.0691], ["O", 0.8415, 0.8821, 0.5852], ["Si", 0.4397, 0.2839, 0.0928], ["Si", 0.4722, 0.4593, 0.9195], ["O", 0.4893, 0.3131, 0.6344], ["Si", 0.1339, 0.4901, 0.5463], ["Si", 0.8848, 0.0795, 0.4134], ["O", 0.1211, 0.7917, 0.2323], ["O", 0.247, 0.8, 0.4454], ["O", 0.7246, 0.4867, 0.6476], ["O", 0.3942, 0.6297, 0.4548], ["Si", 0.2638, 0.6686, 0.4415], ["O", 0.8423, 0.1792, 0.8861], ["O", 0.0029, 0.6178, 0.2499], ["Si", 0.6858, 0.0217, 0.0464], ["Si", 0.4605, 0.1892, 0.6491], ["O", 0.3344, 0.4896, 0.9104], ["O", 0.9914, 0.0401, 0.6539], ["O", 0.0319, 0.0002, 0.0787], ["O", 0.5102, 0.8872, 0.7379], ["Si", 0.6297, 0.0807, 0.4593], ["Si", 0.8679, 0.5077, 0.9446], ["O", 0.9062, 0.3799, 0.9464], ["O", 0.6822, 0.4922, 0.1485], ["O", 0.5327, 0.7857, 0.4822], ["O", 0.2196, 0.3832, 0.5628], ["O", 0.3154, 0.3264, 0.14], ["Zn", 0.1661, 0.8904, 0.1115], ["O", 0.8992, 0.8446, 0.1675], ["Si", 0.6688, 0.361, 0.1509], ["O", 0.079, 0.1317, 0.9038], ["Zn", 0.947, 0.5669, 0.4047], ["O", 0.9604, 0.168, 0.4809], ["O", 0.2228, 0.6216, 0.3204], ["Zn", 0.9005, 0.694, 0.1433], ["O", 0.5961, 0.5767, 0.5039], ["O", 0.1961, 0.6062, 0.5381], ["O", 0.2368, 0.3394, 0.7695], ["Zn", 0.5696, 0.2059, 0.8812], ["O", 0.4719, 0.332, 0.9649], ["Si", 0.8789, 0.9613, 0.6831], ["O", 0.3244, 0.1881, 0.6197], ["O", 0.7317, 0.5366, 0.9432], ["Si", 0.1864, 0.3043, 0.1069], ["O", 0.4548, 0.7841, 0.0825], ["Si", 0.7241, 0.1746, 0.2627], ["O", 0.5714, 0.7993, 0.2661], ["O", 0.6265, 0.1677, 0.3606], ["O", 0.5489, 0.4666, 0.8109], ["O", 0.5902, 0.9693, 0.3991], ["O", 0.7369, 0.3047, 0.2457], ["O", 0.9153, 0.5645, 0.0554], ["O", 0.3878, 0.9512, 0.966], ["Si", 0.7937, 0.1804, 0.7632], ["Si", 0.0527, 0.1286, 0.0328], ["Si", 0.1359, 0.6571, 0.229], ["Si", 0.825, 0.7751, 0.5053], ["O", 0.7817, 0.052, 0.7253], ["Si", 0.9889, 0.1698, 0.6087], ["O", 0.5361, 0.337, 0.1653], ["O", 0.4106, 0.7438, 0.8678], ["Zn", 0.6696, 0.5751, 0.7751], ["O", 0.68, 0.2553, 0.771], ["O", 0.9865, 0.8236, 0.9669], ["O", 0.2717, 0.963, 0.2036], ["Zn", 0.2596, 0.8813, 0.3256], ["Si", 0.2225, 0.4175, 0.8774], ["O", 0.0618, 0.5092, 0.6671], ["O", 0.9212, 0.8854, 0.78], ["Si", 0.4963, 0.6689, 0.5283], ["O", 0.1378, 0.5283, 0.8682], ["O", 0.661, 0.6956, 0.0891]]}, "run_times": ["r²SCAN and HSE06 on the channel's crystal in our DFT code (8 atoms): 9 s on 16 vCPUs (AMD EPYC).", "melt, quench and vibrations of the glass with PET-MAD, 6 runs (119 atoms): 2,493 to 3,565 s each on 4 vCPUs (AMD EPYC).", "r²SCAN relaxation of the glass in our DFT code, 6 runs (119 atoms): 314 to 859 s each on 16 vCPUs (AMD EPYC).", "levels of the glass in our DFT code, once with HSE06 and twice with dielectric-dependent PBE0, 6 runs (119 atoms): 268 to 503 s each on 16 vCPUs (AMD EPYC, Intel Xeon).", "melt and quench of the insulator on the channel with PET-MAD, 10 runs (247 atoms): 660 to 1,842 s each on 16 vCPUs (AMD EPYC, Intel Xeon).", "r²SCAN relaxation of the stack in our DFT code, 10 runs (247 atoms): 121 to 263 s each on 16 vCPUs (AMD EPYC, Intel Xeon)."]}